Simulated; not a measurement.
{"formula": "Ca3PbS4", "space_group": "Pmmm", "property": "relaxed structure and formation energy", "method": {"name": "r²SCAN", "program": "dft", "known_error": "On compounds other than oxides and halides in our tests, it missed measured formation enthalpies by 0.06 eV per atom and volumes by 1.6% on average. Its competing phases and elements may have used any of our builds. Put on one zero, their energies agreed within 0.13 meV per atom in nine of ten, but about one magnetic run in fifty ended in another state."}, "notes": ["A learned potential took the relaxation's first steps, and DFT finished it. No distortion of lower symmetry was looked for, except any that an order of spins or orbitals brings, so the crystal may be unstable against one.", "The values with spin–orbit coupling rest on a further run, with no atom moved. All the others leave it out. In our tests on four compounds of Pb, formation energies lay 0.12 eV per atom below measured enthalpies on average without the coupling, and 0.03 below with it.", "The hull is built from a list of measured and predicted phases of these elements, in the same method. Most of those were relaxed by a learned potential and then loosely by DFT, which in a few left the potential's cell as it was.", "Without spin–orbit coupling, which lowers free atoms of Tl, Pb, Bi and Po, the cohesive energy is too high.", "A label such as Ca1 counts that element's sites, in the structure's order.", "The formation energy is relative to fcc Ca, fcc Pb and orthorhombic S₈.", "Our list of phases has no other structure of this formula, so none was compared.", "The gap in r²SCAN is typically 20 to 30% too narrow, by our tests.", "With spin–orbit coupling a gap in r²SCAN is usually too narrow, so it needn't be nearer the real one than the gap without."], "structure": {"cell": {"a": 4.074, "b": 5.782, "c": 8.195}, "sites": [["Ca", "1a", 0, 0, 0], ["Ca", "2t", 0.5, 0.5, 0.2471], ["Pb", "1c", 0, 0, 0.5], ["S", "1e", 0, 0.5, 0], ["S", "1g", 0, 0.5, 0.5], ["S", "2s", 0.5, 0, 0.238]], "relaxed_in": "r²SCAN", "before_relaxation": {"source": "a calculated one, made by putting other elements into a structure from the Materials Project or the Crystallography Open Database and relaxing it with the learned potential PET-OMat", "space_group": "Pmmm", "cell": {"a": 4.097, "b": 5.818, "c": 8.228}, "sites": [["Ca", "1a", 0, 0, 0], ["Ca", "2t", 0.5, 0.5, 0.2471], ["Pb", "1c", 0, 0, 0.5], ["S", "1e", 0, 0.5, 0], ["S", "1g", 0, 0.5, 0.5], ["S", "2s", 0.5, 0, 0.2376]]}}, "values": {"formation_energy_eV_per_atom": -1.995, "energy_above_hull_meV_per_atom": 17, "cohesive_energy_eV_per_atom": 4.61, "band_gap_eV": 2.21, "gap_is_direct": false, "least_direct_gap_eV": 2.57, "density_g_per_cm3": 3.92, "volume_Å3_per_atom": 24.13, "magnetic_order": "none", "formation_energy_with_spin_orbit_eV_per_atom": -1.963, "band_gap_with_spin_orbit_eV": 1.8, "least_direct_gap_with_spin_orbit_eV": 1.8, "dimensions_of_bonding": 3, "is_polar": false, "nearest_neighbours_Å": {"Ca–S": 2.82, "Pb–S": 2.89}, "neighbours": {"Ca1": "6 S (4 at 2.82 and 2 at 2.89 Å) [CaS₆ octahedron]", "Ca2": "6 S (2 at 2.87, 2 at 2.89 and 2 at 2.91 Å) [CaS₆ octahedron]", "Pb": "6 S (2 at 2.89 and 4 at 2.96 Å) [PbS₆ octahedron, angles 87 to 93°]", "S1": "6 Ca (4 at 2.87 and 2 at 2.89 Å)", "S2": "2 Pb at 2.89 Å and 4 Ca at 2.91 Å", "S3": "4 Ca (2 at 2.82 and 2 at 2.89 Å) and 2 Pb at 2.96 Å"}, "lowest_mixture_of_other_formulas": [{"formula": "CaS", "space_group": "Fm-3m", "share_of_atoms": 0.75, "formation_energy_eV_per_atom": -2.461, "structure_is_from": "the Materials Project"}, {"formula": "PbS", "space_group": "Fm-3m", "share_of_atoms": 0.25, "formation_energy_eV_per_atom": -0.666, "structure_is_from": "the Materials Project"}], "energy_above_that_mixture_meV_per_atom": 17}, "notes_on_the_results": {"notes": ["Through its 6 S, Ca1 shares edges with 10 Ca and 2 Pb, and corners with 2 Ca (Ca–S–Ca 180°) and 4 Pb. Through its 6 S, Ca2 shares edges with 8 Ca and 4 Pb, and corners with 6 Ca (Ca–S–Ca 177 to 180°). Through its 6 S, Pb shares edges with 10 Ca and 2 Pb, and corners with 4 Ca and 2 Pb (Pb–S–Pb 180°).", "The relaxed crystal is itself among the listed phases, one built by analogy with a form of Sr₃PbS₄.", "No moments survive from a start with parallel spins.", "The band gap is indirect, from the zone-boundary point k = (0, 0.5, 0.5) to Γ. The least direct gap lies at the zone-boundary point k = (0, 0.5, 0.5). Here k is in the reciprocal axes of the conventional cell."]}, "run_times": {"relaxation_and_ground_state": ["r²SCAN single point, 3 runs (8 atoms): from 5 s (36 k-points) to 14 s (48 k-points, spin-polarised) on 4 vCPUs (Intel Xeon), summing to 31 s.", "r²SCAN relaxation (8 atoms, 48 k-points, 4 steps): 6 s on 4 vCPUs (AMD EPYC 9R45).", "r²SCAN single point with band energies, 2 runs (8 atoms, 48 k-points): 10 s (bands at 88 k-points) and 15 s (bands at 51 k-points) on 4 vCPUs (Intel Xeon).", "r²SCAN+SOC single point with band energies (8 atoms, 36 k-points, bands at 12 k-points): 11 s on 4 vCPUs (Intel Xeon).", "r²SCAN+SOC single point with band energies (8 atoms, 36 k-points, with a search for the band edges over many further k-points): 9 s on 16 vCPUs (Intel Xeon).", "Together these used 7.3 vCPU-minutes."]}}